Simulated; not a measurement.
{"formula": "Ba2PtSn6", "space_group": "P-3m1", "property": "optical response and colour of a metal", "method": {"name": "r²SCAN", "program": "dft", "known_error": "In our tests on 21 metals, its reflectance near 633 nm missed the measured one by 4 percentage points in the median, but by 19 to 28 in copper, TiN and AuAl₂, and in an earlier test by 38 in VN."}, "notes": ["The spectrum is that of independent particles, without local fields or spin–orbit coupling. The free electrons' damping isn't calculated, but taken as 0.1 eV. The transitions between bands are smeared by 0.1 eV, and their lifetimes, which would smooth peaks and dips, are left out.", "A reflectance is a flat surface's at normal incidence, and the colour is that of its mirror reflection in daylight. They and ε are means over polarisations. The film is free-standing and has that mean ε, and the sunlight is AM1.5G. The sphere is far smaller than the wavelength, and a value for a range is a mean over photon energy.", "The lowest plasmon is taken as the first energy at which ε₁ rises through zero with an ε₂ under 2, or under 5 if that zero is sharp. The strongest peak of energy loss can lie far higher. Over 8 eV ε₁ often grazes zero, so the plasmon can be many eV wide, and another zero could have counted. Its energy hasn't been tested against measurement.", "The remaining notes are on the crystal's structure and ground state.", "r²SCAN puts grey tin, the reference for Sn, about 0.1 eV per atom too far below white tin, the metal (against the real difference in Mehl et al., arXiv:2010.07168). So a metal's formation energy can be about 0.1 eV too high for each Sn atom, as our fit to measured intermetallics also finds, with a wide scatter. That changes its energy above the hull only where elemental Sn is a competing phase."], "values": {"unscreened_plasma_energy_of_free_electrons_eV": 3.84, "least_unscreened_plasma_energy_over_polarisations_eV": 3.46, "polarisation_of_plasmon_and_onset": "across c", "lowest_plasmon_eV": 11.54, "interband_onset_eV": null, "reflectance_percent": {"450 nm": 55, "550 nm": 55, "633 nm": 57, "650 nm": 57}, "permittivity_at_633_nm": {"ε1": -1.9, "ε2": 20}, "interband_ε2": {"0.5 eV": 50, "0.75 eV": 43, "1 eV": 39, "1.25 eV": 30, "1.5 eV": 27, "2 eV": 20, "3 eV": 15, "5 eV": 6.8}, "plasmonic_quality_−ε1/ε2_at_633_nm": 0.09, "colour_CIELAB": {"L*": 79, "a*": 1, "b*": 1, "C*": 2}, "sunlight_absorbed_by_an_opaque_piece_percent": 41, "daylight_through_a_10_nm_film_percent": 25, "width_of_hyperbolic_range_eV": 0.0, "absorption_of_a_small_sphere_in_water_um2_per_um3": {"400 to 700 nm": 15, "700 to 1350 nm": 4.8}, "mean_interband_ε2_from_800_to_2500_nm": 37}, "structure": {"cell": {"a": 7.091, "c": 6.046}, "sites": [["Ba", "2d", "1/3", "2/3", 0.1734], ["Pt", "1a", 0, 0, 0], ["Sn", "6i", 0.162, 0.838, 0.6879]], "relaxed_in": "r²SCAN", "starting_structure": "a calculated one from the Alexandria database"}, "ground_state": {"method": "r²SCAN", "program": "dft", "energy_above_hull_meV_per_atom": 62, "magnetic_order": "none"}, "notes_on_the_results": {"notes": ["The free electrons' plasma energy is 3.84 eV (4.0 across c and 3.5 along c). The plasmon is given for light polarised across c, where the crystal conducts best. With the transitions between bands, the lowest plasmon lies at 11.54 eV, where that polarisation's ε₁ rises through zero and ε₂, with the free electrons' part, is 0.68.", "For light polarised across c, the ε₂ of the transitions between bands is already over 1 at 0.3 eV, the lowest energy that is looked at, so no onset is given. A clear window, in which it stays under 1 just above the plasmon, is looked for only where the plasmon lies under 5 eV.", "At 633 nm, by axis, ε is −6.7 + 20i across c and 7.7 + 20i along c. Depending on the polarisation, it reflects 61% across c and 49% along c, a contrast of 12 points.", "The absorption of a small sphere of it in water has no strong, clear peak between 0.5 and 5 eV, but rises to 76 μm² per μm³ by 5 eV. The sphere's plasmon needs ε₁ near −3.5 and a small ε₂.", "From 1.10 eV to 2.90 eV, ε₁ is negative for one polarisation and positive for another. But to count as hyperbolic it has to be larger in size than ε₂ in both, and no such range is 0.05 eV wide. Within that stretch it comes nearest at 2.25 eV, where ε is −6.5 + 16i across c and 7.2 + 18i along c."]}, "run_times": {"this_property": ["r²SCAN single point with independent-particle optics (9 atoms, 252 k-points, 150 bands, k·p interpolation between the k-points): 86 s on 4 vCPUs (AMD EPYC)."]}}